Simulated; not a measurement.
{"formula": "SrAl8", "space_group": "I4/mmm", "property": "relaxed structure and formation energy", "method": {"name": "r²SCAN", "program": "dft", "known_error": "On alloys and other crystals with few anions or none in our tests, it missed measured formation enthalpies by 0.05 eV per atom and volumes by 1.5% on average. Its competing phases and elements may have used any of our builds. Put on one zero, their energies agreed within 0.13 meV per atom in nine of ten, but about one magnetic run in fifty ended in another state."}, "notes": ["A learned potential took the relaxation's first steps, and DFT finished it. No distortion of lower symmetry was looked for, except any that an order of spins or orbitals brings, so the crystal may be unstable against one.", "The hull is built from a list of measured and predicted phases of these elements, in the same method. Most of those were relaxed by a learned potential and then loosely by DFT, which in a few left the potential's cell as it was.", "The states at the Fermi level are averaged over about 0.1 eV.", "A label such as Al1 counts that element's sites, in the structure's order.", "The formation energy is relative to fcc Sr (ferromagnetic in r²SCAN, unlike the real metal; the moments lower that metal by about 8 meV per Sr atom) and fcc Al.", "Our list of phases has no other structure of this formula, so none was compared."], "structure": {"cell": {"a": 8.97, "c": 4.282}, "sites": [["Sr", "2a", 0, 0, 0], ["Al", "8h", 0.3123, 0.3123, 0], ["Al", "8i", 0.351, 0, 0]], "relaxed_in": "r²SCAN", "before_relaxation": {"source": "a calculated one from the Alexandria database", "space_group": "I4/mmm", "cell": {"a": 9.12, "c": 4.23}, "sites": [["Sr", "2a", 0, 0, 0], ["Al", "8h", 0.314, 0.314, 0], ["Al", "8i", 0.3493, 0, 0]]}}, "values": {"formation_energy_eV_per_atom": 0.057, "energy_above_hull_meV_per_atom": 202, "cohesive_energy_eV_per_atom": 3.34, "band_gap_eV": 0.0, "states_at_fermi_level_per_eV_per_atom": 0.37, "unenhanced_sommerfeld_coefficient_mJ_per_K2_per_mol_of_atoms": 0.88, "density_g_per_cm3": 2.92, "volume_Å3_per_atom": 19.14, "magnetic_order": "none", "dimensions_of_bonding": 3, "is_polar": false, "nearest_neighbours_Å": {"Al–Al": 2.66, "Sr–Al": 3.15}, "neighbours": {"Sr": "12 Al (4 at 3.15 and 8 at 3.20 Å) [cuboctahedron]", "Al1": "8 Al (2 at 2.66, 2 at 2.82 and 4 at 3.09 Å) and 2 Sr at 3.20 Å", "Al2": "11 Al at 2.67 to 3.09 Å and 1 Sr at 3.15 Å [cuboctahedron]"}, "lowest_mixture_of_other_formulas": [{"formula": "SrAl4", "space_group": "I4/mmm", "share_of_atoms": 0.556, "formation_energy_eV_per_atom": -0.26, "structure_is_from": "the Materials Project"}, {"formula": "Al", "share_of_atoms": 0.444}], "energy_above_that_mixture_meV_per_atom": 202}, "notes_on_the_results": {"notes": ["No moments survive from a start with parallel spins."]}, "run_times": {"relaxation_and_ground_state": ["The learned potential PET-MAD, first guess at the structure, which DFT may not use (9 atoms): 13 s on 4 vCPUs (AMD EPYC).", "r²SCAN single point, 4 runs (9 atoms): from 5 s (180 k-points, light settings) to 14 s (648 k-points) on 4 vCPUs (Intel Xeon), summing to 37 s.", "r²SCAN relaxation, 2 runs (9 atoms): 8 s (320 k-points, 8 steps) and 8 s (648 k-points, 5 steps) on 16 vCPUs (Intel Xeon).", "r²SCAN single point with band energies (9 atoms, 320 k-points, bands at 140 k-points): 8 s on 16 vCPUs (Intel Xeon).", "Together these used 9.7 vCPU-minutes."]}}